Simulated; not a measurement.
{"formula": "RhPtGa3", "space_group": "Immm", "property": "electric field gradients and quadrupole couplings", "method": {"name": "r²SCAN", "program": "dft", "known_error": "These runs use's own PAW data, which differ from the ground state's."}, "notes": ["The gradients are for atoms at rest. Vzz is the tensor's principal value of largest size. A coupling is the size of eQVzz/h, for the isotope's tabulated quadrupole moment Q (Stone, IAEA, INDC(NDS)-0833, 2021). A site's number counts its element's sites in the structure's order.", "Spin–orbit coupling is left out, which can move the gradients at and beside Pt. In our tests it moved some heavy elements' by next to nothing, and Bi's in Bi₂Se₃ by over half.", "We haven't compared a gradient at Pt with measurement, so the known error doesn't cover it."], "caution": "Some of these results are doubtful; see the notes after them.", "values": {"sites": {"Rh": {"Vzz_1e21_V_per_m2": -6.11, "asymmetry": 0.02}, "Pt": {"Vzz_1e21_V_per_m2": 15.8, "asymmetry": 0.21, "Vzz_axis": "along a"}, "Ga1": {"Vzz_1e21_V_per_m2": -2.73, "asymmetry": 0.94, "isotope": "69Ga", "quadrupole_coupling_size_MHz": 11.3, "highest_NQR_line_MHz": 6.42}, "Ga2": {"Vzz_1e21_V_per_m2": 4.5, "asymmetry": 0.37, "isotope": "69Ga", "quadrupole_coupling_size_MHz": 18.6, "highest_NQR_line_MHz": 9.52}}}, "structure": {"cell": {"a": 3.79, "b": 7.129, "c": 11.598}, "sites": [["Rh", "4i", 0, 0, 0.2273], ["Pt", "4g", 0, 0.1934, 0], ["Ga", "4j", 0.5, 0, 0.3812], ["Ga", "8l", 0, 0.2899, 0.3538]], "relaxed_in": "r²SCAN", "starting_structure": "a calculated one from the Alexandria database"}, "ground_state": {"method": "r²SCAN", "program": "dft", "energy_above_hull_meV_per_atom": 88, "magnetic_order": "none"}, "notes_on_the_results": {"notes": ["By Löwdin's projections in the DFT code, Pt's d orbitals hold 8.99 electrons, and dxy + dx²−y² − (dxz + dyz)/2 − dz² is −0.05, with z along the axis of Vzz. These counts move charge from anions to cations, so they compare only between sites with like neighbours, and to about 0.03 electron. A positive imbalance makes Vzz more positive, but uneven p orbitals, which aren't counted, often outweigh it.", "The gradient at Pt is what is left of large parts that cancel.", "At Rh, Ga1 and Ga2, a coarser mesh of k-points may change the gradient by up to a quarter, or by 0.04 × 10²¹ V/m² where it is small.", "Where the asymmetry is near 1, Vzz's sign and axis say little."]}, "run_times": {"this_property": ["r²SCAN single point with electric field gradients (10 atoms, 2,592 k-points): 3.8 min on 4 vCPUs (Intel Xeon).", "r²SCAN single point with electric field gradients on a coarser k-mesh as a check (10 atoms, 1,152 k-points): 86 s on 4 vCPUs (Intel Xeon).", "r²SCAN single point (10 atoms, 540 k-points): 31 s on 4 vCPUs (AMD EPYC).", "Together these used 23 vCPU-minutes."]}}